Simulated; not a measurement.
{"formula": "MgAl2O4", "space_group": "Fd-3m", "property": "point defect", "of": {"defect": "interstitial O"}, "method": {"name": "HSE06 supercell at one k-point, with the atoms held where r²SCAN left them after a search in PBEsol, and corrected for its size", "program": "VASP 6.6.1, with our DFT code for the band gap and the permittivities, and pydefect 0.10.1 for the correction", "known_error": "This sort of defect wasn't checked systematically, but donors' levels deeper than 0.1 eV were 0.3 eV from measured ones on average, and anion vacancies' 0.5 eV."}, "notes": ["Charges from +2 to −2 were calculated, in a supercell of 84 atoms whose images lie 9.9 Å apart. There, at one k-point, VASP relaxed 16 defect structures with PBEsol, and then, with r²SCAN, the best at each charge that the defect held. A relaxation stops, often at its first step in the second functional, once it is predicted to gain under 4 meV more in the first or 8 meV in the second, and that gain is counted. One that runs out of steps may have up to 50 meV left. The size correction (after Kumagai and Oba) uses a static permittivity of 7.9.", "Each charge's spin was chosen in PBEsol, at a k-point that splits degenerate levels, so a higher one may be the true one. Only a few of its possible places were calculated, so a lower one may have been missed. Only the nearest neighbours are listed, so longer bonds may be left out.", "The remaining notes are on the crystal's structure and ground state.", "The gap in r²SCAN is typically 20 to 30% too narrow, by our tests."], "caution": "Some of these results are doubtful; see the notes after them.", "values": {"host_band_gap_eV": 7.18, "stable_charges": [1, 0, -1, -2], "transition_levels": [{"charges": "+1/0", "above_valence_band_eV": 1.1, "below_conduction_band_eV": 6.08}, {"charges": "0/-1", "above_valence_band_eV": 4.32, "below_conduction_band_eV": 2.85}, {"charges": "-1/-2", "above_valence_band_eV": 4.39, "below_conduction_band_eV": 2.78}]}, "structure": {"origin_choice": 2, "cell": {"a": 8.084}, "sites": [["Mg", "8a", 0.125, 0.125, 0.125], ["Al", "16d", 0.5, 0.5, 0.5], ["O", "32e", 0.2636, 0.2636, 0.2636]], "relaxed_in": "r²SCAN", "starting_structure": "a measured one from the Crystallography Open Database"}, "ground_state": {"method": "r²SCAN", "program": "our DFT code", "energy_above_hull_meV_per_atom": 0, "magnetic_order": "none"}, "notes_on_the_results": {"notes": ["VASP then ran HSE06 on four of the defect's structures and on the perfect cell, with the atoms held. Those are the states that were stable in r²SCAN or might become so, and the hybrid hasn't tested any other charge. The valence-band top is the perfect cell's highest level, moved by r²SCAN's step from its k-point to the true top, and the gap of 7.2 eV is HSE06's by our DFT code.", "As the Fermi level rises through the gap, the defect's charge goes from +1 to 0, then −1, then −2. (+1/0) lies 1.10 eV above the valence-band top and 6.08 eV below the conduction-band bottom. (0/−1) lies 4.32 eV above the valence-band top and 2.85 eV below the conduction-band bottom. (−1/−2) lies 4.39 eV above the valence-band top and 2.78 eV below the conduction-band bottom.", "Counting from the valence-band top, the study from r²SCAN's energies, in the same gap, has (+1/0) at 1.23 eV; (0/−1) at 4.18 eV; (−1/−2) at 4.58 eV.", "At a charge of −2, it has 2 Al at 1.74 to 1.96 Å and 2 Mg at 1.97 to 2.00 Å, and 2 O atoms have moved 0.9 to 1.0 Å away from it. At a charge of −1, with one unpaired electron and 85% of the atoms' spin on two O, it has 2 Al at 1.80 to 2.03 Å, 2 Mg at 1.96 to 2.15 Å and 1 O at 1.97 Å, and one O atom has moved 1.1 Å away from it. At a charge of 0, it has 1 O at 1.49 Å and 1 Al at 1.82 Å, and one O atom has moved 0.7 Å away from it. At a charge of +1, with one unpaired electron and 81% of the atoms' spin on two O, it has 1 O at 1.35 Å, and one O atom has moved 0.7 Å away from it.", "At a charge of 0, HSE06 leaves a force of 1.3 eV/Å, net of any in the perfect cell, on an atom, so that state might gain up to some tenths of an eV by relaxing.", "The charge −1 is stable by only 0.03 eV, which is within this method's error, so it may not be stable at all. HSE06 often makes so wide a gap too narrow, by a few tenths of an eV or, in the widest, by over 2 eV, so levels may lie further from one edge or both than is given, and one just inside the true gap may be missed."]}, "run_times": {"this_property": ["Our DFT code, r²SCAN single point (14 atoms, 4×4×4 k-mesh): 3 s on 4 vCPUs (AMD EPYC).", "Our DFT code, HSE06 single point with band energies (14 atoms, 4×4×4 k-mesh, bands at 1 k-point): 20 s on 16 vCPUs (AMD EPYC).", "Our DFT code, r²SCAN single point with band energies (14 atoms, 5×5×5 k-mesh, bands at 4 k-points): 6 s on 4 vCPUs (AMD EPYC).", "Our DFT code, r²SCAN DFPT Γ-point phonons, permittivity and Born charges with their ground state (14 atoms, 4×4×4 k-mesh, 4×4×4 k-mesh for the field's response in a reduced basis): 1.9 min on 4 vCPUs (Intel Xeon).", "pydefect, finite-size charge corrections, 18 runs: 2 to 3 s each on 4 vCPUs, summing to 46 s.", "Its runs, timed or not, include those on the perfect crystal, and the semilocal search for the defect's structures."]}}